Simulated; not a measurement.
{"formula": "KGaUCl6", "space_group": "P-31c", "property": "refractive index and optical absorption", "method": {"name": "r²SCAN+U by independent particles, moved to HSE06's gap, without excitons, local fields, phonons or spin–orbit coupling", "program": "dft", "known_error": "We have no test on magnets, and in our tests on 54 other crystals with direct gaps over 1.2 eV, it missed the refractive index measured below the gap by 3% on average."}, "notes": ["In a magnet one shift for all transitions is crude, and those within an ion's own shell, which colour many such crystals, are missing. With uranium, spin–orbit coupling could lower the edge by anything from almost nothing to about 1.2 eV, and no value from this spectrum is corrected for that. If p, d or f levels of uranium form a band edge, spin–orbit coupling mixes them, which can brighten a weak or forbidden transition, though not one that parity forbids, and can shrink the spread between polarisations. r²SCAN+U misplaces the f levels of uranium, so the transitions from or to them are unreliable.", "Spin–orbit coupling, which is left out, splits a partly filled f shell, and may change the gap and this spectrum markedly.", "The onsets share the error of HSE06's gap. We have no test on such magnets, and in our tests on four magnetic dioxides of actinides HSE06 missed the measured gap by 0.3 eV on average.", "The remaining notes are on the crystal's structure and ground state.", "The ground state's moments on uranium are the spins alone, without the orbital moments that spin–orbit coupling brings. The real moments on uranium, and their order, may be quite different, or they may vanish.", "In our tests on UO₂, CeO₂ and CeF₃, the gap in r²SCAN+U was about 1 to 3 eV too narrow (against the measured gaps in Chen and Kaltsoyannis, J. Phys. Chem. C 126, 11426, 2022; Lukens et al., Chemical Science, 2023; and Itoh et al., Journal of Luminescence, 2009).", "With spin–orbit coupling a gap in r²SCAN+U is usually too narrow, so it needn't be nearer the real one than the gap without.", "r²SCAN+U can choose the wrong magnetic order, or give one to a crystal that really has none."], "caution": "Some of these results are doubtful; see the notes after them.", "structure": {"cell": {"a": 7.425, "c": 12.717}, "sites": [["K", "2b", 0, 0, 0], ["Ga", "2c", "1/3", "2/3", 0.25], ["U", "2d", "2/3", "1/3", 0.25], ["Cl", "12i", 0.0359, 0.3801, 0.6316]], "relaxed_in": "r²SCAN+U (U = 1 eV on uranium)", "starting_structure": "a calculated one from the Alexandria database"}, "values": {"refractive_index_at_long_wavelengths": 1.72, "electronic_permittivity": 2.96, "refractive_index_at_589_nm": 1.76, "refractive_index_at_589_nm_by_polarisation": {"across c": 1.78, "along c": 1.72}, "birefringence_at_long_wavelengths": 0.053, "birefringence_at_589_nm": 0.063, "abbe_number": 26, "onset_of_direct_absorption_at_1_per_μm_eV": 3.07, "onset_above_band_gap_eV": 0.06, "onset_of_direct_absorption_at_10_per_μm_eV": 5.35, "direct_absorption_at_589_nm_per_μm": 0, "efficiency_of_an_ideal_solar_cell_0.5_μm_thick_by_direct_absorption_percent": 1.6}, "ground_state": {"method": "r²SCAN+U", "program": "dft", "energy_above_hull_meV_per_atom": 118, "magnetic_order": "ferromagnetic", "kind_of_order_is_decided_in_this_method": false}, "notes_on_the_results": {"notes": ["Every transition is moved up by 1.28 eV, which makes the least direct gap 3.03 eV, as in HSE06. That is also its band gap, to within 0.02 eV.", "The transition across r²SCAN+U's least direct gap, at Γ, is forbidden or nearly so: its Kane energy 2|p|²/m is under 0.01 eV. The first transition at that point whose mean Kane energy is 1 eV or more lies 2.59 eV higher.", "Some polarisation reaches 1 per μm at 3.05 eV, but from 3.15 to 3.57 eV none does, and only at 4.76 eV do they all. By axis, it is first reached at 3.05 eV across c and 4.76 eV along c. In between, the strongest absorption falls back to 0.00 per μm, at 4.64 eV.", "Up to 10 eV, the mean ε₂, smoothed by 0.1 eV, has 7 peaks, of which the lowest in energy and the most prominent are 0.16 at 3.7 eV, 5.1 at 6.6 eV, 4.4 at 7.9 eV and 5.5 at 8.4 eV.", "Sunlight (AM1.5G) offers 1.8 mA/cm² above the band gap of 3.01 eV, of which a film 500 nm thick on a mirror, with no reflection at its front, absorbs 0.7. With only the radiative loss of a perfect absorber with that gap, a film's efficiency would be 1.6%.", "A weaker band lies below the main absorption, and the onset at 1 per μm may be either's.", "The remaining notes are on the crystal's structure and ground state.", "The magnetic order is undecided, since the lowest states are too close to rank with confidence. The spins lie 7.4 Å or more apart and hardly couple, so they would be paramagnetic at all but the lowest temperatures."]}, "run_times": {"this_property": ["HSE06 single point with band energies (18 atoms, 18 k-points, bands at 3 k-points, spin-polarised): 6.7 min on 16 vCPUs (Intel Xeon).", "HSE06 single point with band energies (18 atoms, 18 k-points, bands at 3 k-points, spin-polarised): 3.4 min on 32 vCPUs (Intel Xeon).", "PBEsol+U single point, 2 runs (18 atoms, 2×2×2 k-mesh, spin-polarised): 25 to 27 s each on 4 vCPUs (Intel Xeon).", "PBEsol+U search for the lowest filling of the orbitals (18 atoms, 2×2×2 k-mesh, spin-polarised, light settings): 99 s on 4 vCPUs (Intel Xeon).", "r²SCAN+U single point with independent-particle optics, 2 runs (18 atoms, 75 k-points, spin-polarised): 81 s (1 k-point for the optics, 60 empty bands) and 4.8 min (128 empty bands, k·p interpolation between the k-points) on 16 vCPUs.", "Together these used 5.4 vCPU-hours."]}}